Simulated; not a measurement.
{"formula": "Cs2AgMgF6", "space_group": "P4/mmm", "property": "orbital make-up of the electronic states", "method": {"name": "r²SCAN, with Löwdin's projections of the states", "program": "our DFT code", "known_error": "In our tests on 61 crystals, our DFT code and VASP agreed within 0.05 eV on a centre and 1 point on a share nine times in ten, but another choice of orbitals often changes a share by 10 to 60% of itself, and typically moves a centre by 0.1 eV, or by 0.3 for an early metal's d and 0.7 for a metal's p."}, "notes": ["Our DFT code projects the states on free atoms' orbitals, made orthogonal by Löwdin's method, and our own script averages over energy, so counts and shares are approximate.", "A shell's centre is the mean energy of the middle 80% of its filled states, over all its element's atoms, and its marks are the means around their 10% and 90% points. Its count includes its share of the bonds, so a formally empty shell has one too.", "What a shell has below the lowest energy that is counted, as in the 2s bands of N, O and F, is left out, so its count can be short.", "Energies are from the valence-band top, and states are counted down to −12 eV, or −17 for Cs 5p. A shell may have gaps between its marks, so its centre is a mean and needn't be a level. Weight in a distant band can pull a mark far out, and the centre too.", "The shares of the highest filled and the lowest empty state are means over any states that are degenerate with them. Those within 0.3 eV can differ, since a flatter band nearby can outweigh that state.", "The rest of the states lies in shells that aren't named, such as most elements' outer s, or in no orbital, as between the atoms. Most metals' empty p shells aren't projected on, so their neighbours' counts and shares take in part of that weight.", "The empty d shell of Cs isn't projected on, so the other atoms' shares take in part of that weight.", "These states are calculated without spin–orbit coupling, which would split Cs 5p.", "The remaining notes are on the crystal's structure and ground state.", "r²SCAN can choose the wrong magnetic order, or give one to a crystal that really has none."], "caution": "The crystal's structure or ground state is in some doubt; see the notes after the results.", "values": {"filled_shells": {"Cs 5p": {"electrons_per_atom": 5.9, "centre_eV": -4.99, "lower_mark_eV": -5.6, "upper_mark_eV": -2.7}, "Ag 4d": {"electrons_per_atom": 9.3, "centre_eV": -2.58, "lower_mark_eV": -5.1, "upper_mark_eV": -0.9}, "F 2p": {"electrons_per_atom": 5.8, "centre_eV": -2.14, "lower_mark_eV": -4.8, "upper_mark_eV": -0.9}}, "shares_within_0.3_eV_of_the_valence_band_top_percent": {"Ag 4d": 49, "F 2p": 47, "the rest": 4}, "shares_within_0.3_eV_of_the_conduction_band_bottom_percent": {"Ag 4d": 58, "F 2p": 38, "the rest": 5}, "shares_of_the_highest_filled_state_percent": {"Ag 4d": 48, "F 2p": 47, "the rest": 5}, "shares_of_the_lowest_empty_state_percent": {"Ag 4d": 62, "F 2p": 35, "the rest": 3}}, "structure": {"cell": {"a": 4.227, "c": 9.037}, "sites": [["Cs", "2g", 0, 0, 0.2607], ["Ag", "1c", 0.5, 0.5, 0], ["Mg", "1d", 0.5, 0.5, 0.5], ["F", "2e", 0, 0.5, 0.5], ["F", "2f", 0, 0.5, 0], ["F", "2h", 0.5, 0.5, 0.2795]], "relaxed_in": "r²SCAN", "starting_structure": "a calculated one, made by putting other elements into a structure from the Materials Project or the Crystallography Open Database and relaxing it with the learned potential PET-OMat"}, "ground_state": {"method": "r²SCAN", "program": "our DFT code", "energy_above_hull_meV_per_atom": 33, "magnetic_order": "antiferromagnetic"}, "notes_on_the_results": {"notes": ["The highest energy at which Cs 5p holds most of the states is −4.61 eV, with no empty range between that and the next filled states.", "The remaining notes are on the crystal's structure and ground state.", "Without a U, the gap in r²SCAN of a compound with moments on an open d shell can be several times too narrow."]}, "run_times": {"this_property": ["Our DFT code, r²SCAN single point with density of states (20 atoms, 100 k-points, 600-point k-mesh for the density of states, spin-polarised): 49 s on 16 vCPUs (Intel Xeon)."]}}